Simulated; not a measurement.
{"material": "amorphous Zr₇₀Cu₃₀", "nominal_atomic_percent": {"Cu": 30.0, "Zr": 70.0}, "how_its_cells_were_made": "The learned potential PET-MAD-S 1.6 cooled 6 melts of about 100 atoms (starting temperature 1800 to 2000 K) at 14 to 16 K/ps, with its pressure corrected to DFT's, to 45% of their starting temperature, and then to 300 K in a few ps. VASP, in r²SCAN at one k-point, without spin, then relaxed each glass's atoms and volume at 0 K. So fast a quench leaves more disorder than a real glass has, and the composition may really crystallise or unmix.", "cell": "Number 4 of 6. One cell's values scatter about the glass's.", "atoms_in_the_cell": {"Cu": 30, "Zr": 70}, "structure": {"method": "A learned potential's quench, relaxed in r²SCAN by VASP.", "cubic_cell_side_angstrom": 12.571, "positions_angstrom": {"Cu": [[6.91, 1.41, 11.5], [9.39, 2.43, 2.37], [8.77, 2.43, 5.05], [5.73, 0.87, 0.93], [9.33, 3.22, 9.64], [10.4, 10.8, 1.74], [11.74, 11.31, 6.02], [4.7, 0.19, 11.38], [1.72, 10.92, 5.08], [3.93, 3.65, 9.65], [11.15, 9.09, 10.94], [4.84, 7.3, 6.45], [4.49, 0.06, 7.09], [1.12, 12.14, 2.93], [0.81, 5.36, 12.5], [5.43, 9.27, 10.78], [4.88, 12.16, 2.72], [0.54, 12.29, 11.58], [6.01, 7.92, 8.71], [0.58, 3.6, 6.55], [7.16, 2.84, 1.05], [0.47, 1.84, 8.11], [0.5, 5.31, 2.95], [6.3, 9.84, 2.67], [9.45, 7.33, 11.1], [10.16, 8.56, 2.7], [12.36, 7.62, 3.52], [5.08, 8.48, 4.25], [0.84, 6.62, 8.58], [6.71, 5.56, 5.95]], "Zr": [[12.19, 10.15, 3.68], [1.63, 7.59, 1.58], [8.27, 12.3, 1.2], [5.76, 11.08, 5.06], [11.23, 3.32, 4.46], [7.41, 8.32, 6.33], [2.4, 7.48, 4.56], [1.07, 10.26, 9.85], [1.25, 2.62, 12.29], [7.86, 3.35, 7.39], [2.36, 1.07, 10.11], [0.23, 10.08, 0.59], [11.74, 0.66, 1.25], [3.32, 0.56, 4.61], [6.29, 10.56, 8.09], [0.49, 0.99, 5.19], [7.25, 11.35, 10.91], [7.0, 4.08, 10.75], [10.37, 8.47, 5.6], [8.81, 0.64, 9.24], [8.67, 9.31, 9.4], [5.34, 2.88, 5.61], [9.39, 5.48, 5.92], [2.91, 4.91, 1.49], [10.29, 5.91, 3.3], [10.92, 4.99, 10.93], [2.38, 3.92, 4.55], [8.56, 10.39, 3.82], [10.58, 1.41, 6.98], [0.72, 9.0, 6.87], [1.39, 4.27, 9.72], [3.96, 11.26, 9.39], [3.27, 8.1, 9.04], [0.91, 7.53, 11.15], [4.77, 7.83, 1.29], [11.18, 7.3, 0.61], [1.32, 2.36, 2.53], [8.45, 6.03, 8.76], [4.85, 5.74, 4.02], [1.63, 12.1, 7.52], [11.69, 1.7, 10.29], [2.99, 2.41, 7.37], [5.68, 1.65, 9.11], [9.38, 2.12, 12.19], [8.39, 9.26, 0.42], [7.25, 0.66, 6.61], [5.42, 10.78, 0.51], [5.9, 5.27, 1.08], [7.52, 7.35, 3.15], [11.2, 4.34, 8.17], [7.6, 4.17, 3.51], [7.09, 0.93, 3.52], [11.02, 7.65, 8.59], [10.29, 0.29, 4.03], [11.44, 3.96, 1.18], [3.8, 6.0, 11.28], [4.42, 2.84, 12.08], [6.77, 7.13, 11.2], [2.71, 0.06, 0.76], [10.32, 11.53, 11.62], [2.82, 5.57, 6.97], [5.49, 5.27, 8.35], [3.05, 10.08, 2.74], [3.68, 9.71, 6.49], [4.55, 2.68, 2.64], [11.31, 11.33, 8.69], [2.95, 9.66, 12.02], [9.11, 11.0, 6.76], [8.81, 5.34, 0.57], [12.42, 6.11, 5.79]]}}, "density": {"method": "The volume that VASP's r²SCAN gave after the learned potential's quench.", "known_error": "Against 31 measured amorphous metals it was 3% high on average, and its root-mean-square error in a change was 9%.", "g_per_cm3": 6.93}, "resistivity": {"method": "Calculated by the Kubo–Greenwood formula, in r²SCAN without spin, by our plane-wave PAW DFT code, at 500 eV on a shifted 3×3×3 mesh. The formula's delta function is broadened to a half-width of 0.1 eV at 1/e of its height. The conductivity is averaged over the axes. The structure is VASP's relaxed one, with no thermal motion, so the temperature enters only by the Fermi function. Spin–orbit coupling, localisation beyond the cell, and a real sample's impurities, voids and surfaces are left out.", "known_error": "It narrowly missed our bar on 93 measured amorphous metals with under 40% of Mn, Fe and Co. It was about 10% low on average, and the root-mean-square error of the logarithm was 26% (32% among films), against 53% for one constant. By a split made afterwards, the 71 that are based on transition metals give 21% against 28%, with 83% of clearly different pairs in the right order, where our bar is 85%. All ten that measure over 300 µΩ cm came out at 0.4 to 0.7 of that. Only one of the 93 held nitrogen, and none was a boride or phosphide of an early transition metal.", "at_300_k_microohm_cm": 153.0, "at_other_broadenings_microohm_cm": {"0.05 eV": 158.0, "0.2 eV": 155.0, "0.4 eV": 153.0}, "notes_on_the_results": {"cautions": ["Among the checked alloys that were calculated at 100 to 200 µΩ cm, one constant did as well as this method (22%), so a small difference from another such alloy may not be real."]}}, "density_of_states": {"method": "Our sums over the same levels, in r²SCAN without spin, by our plane-wave PAW DFT code, each broadened by exp(−x²/s²) with s = 0.15 eV, and counting both spins.", "known_error": "It wasn't checked against measurements. A measured Sommerfeld coefficient is larger than the bare one, by the electrons' coupling to vibrations and spins.", "at_the_fermi_level_per_ev_and_atom": 1.0}, "run_times": ["r²SCAN ground state and Kubo–Greenwood sums in our DFT code (100 atoms): 396 s on 16 vCPUs (AMD EPYC)."]}